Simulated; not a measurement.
{"formula": "Y2MgPd2", "space_group": "Immm", "property": "Bader charges", "method": {"name": "r²SCAN, with Bader's analysis of the density", "program": "our DFT code", "known_error": "In our tests on over 100 crystals, our DFT code's and VASP's mean charges of an element differed by 0.01 e in the median, and by about 0.3 e at most, in perchlorates, where our DFT code's match a calculation with all the electrons."}, "notes": ["A Bader charge is not an oxidation state: in a salt it's usually smaller, and in an alloy it also counts how the atoms share the space.", "Our own script averages the atoms' charges, and gives any maximum of the density on a bond between two like atoms of a non-metal or metalloid to those atoms.", "Electrons between the atoms, as in an electride, count as an atom's unless the density has a maximum there."], "caution": "The crystal's structure or ground state is in some doubt; see the notes after the results.", "structure": {"cell": {"a": 4.462, "b": 5.869, "c": 8.356}, "sites": [["Y", "4i", 0, 0, 0.2965], ["Mg", "2b", 0, 0.5, 0.5], ["Pd", "4g", 0, 0.2684, 0]], "relaxed_in": "r²SCAN", "starting_structure": "a calculated one from the Alexandria database"}, "values": {"mean_charges_e": {"Y": 1.56, "Mg": 1.3, "Pd": -2.21}, "mean_basin_volumes_Å3": {"Y": 17.4, "Mg": 8.7, "Pd": 32.9}}, "ground_state": {"method": "r²SCAN", "program": "our DFT code", "energy_above_hull_meV_per_atom": 36, "magnetic_order": "none"}, "notes_on_the_results": {"notes": ["The remaining notes are on the crystal's structure and ground state.", "Another structure of this formula, one from the Materials Project in space group P4/mbm, lies 34 meV per atom below the crystal."]}, "run_times": {"this_property": ["Our DFT code, r²SCAN single point with Bader charges (5 atoms, 864 k-points): 10 s on 4 vCPUs (AMD EPYC)."]}}